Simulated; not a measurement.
{"material": "amorphous SiO₂/largely crystalline HfO₂ with an oxide layer of 50% Nd and 50% Sc", "family": "dipole layers between amorphous silica and largely crystalline hafnia", "design": {"dopant": "Sc", "codopant": "Nd", "share": 50}, "added_cations_1e14_per_cm2": {"Nd": 3.63, "Sc": 3.63}, "method": "Learned potentials made this structure. NEP89 quenched the two films, and PET-MAD relaxed them, and then, with every mass set to 25 u, melted the middle of the stack at 5000 K, held it at 3200 K for 4.5 ps, cooled it to 1400 K in 9 ps and then to 100 K, and relaxed it. r²SCAN in our DFT code at 500 eV (PAW, Γ point, dipole correction) then relaxed it for up to 12 steps, towards 0.12 eV/Å. Atoms tagged 0 stayed where the potentials put them, and those tagged 2 moved as one body. The undoped stacks' and crystalline oxides' values were calculated beforehand in our DFT code, with the same PAW files. A threshold shift is the vacuum step of a blank, which is the same stack with a layer of HfO₂, less this stack's. The learned potential is poor for open 4f shells, so it melted La in place of Nd, and only the DFT relaxation tells the two apart. There Nd is trivalent, with its 4f electrons held in the core, so their levels are left out of the gap.", "check_against_measurements": "This method missed its check: for six elements, differences between mean shifts were 0.32 V off, where 0.25 was allowed and predicting no change gives 0.44. That supports a large change's direction, and not its size. The other quantities are unchecked. No measured shift was compared for Nd. Measured with Sc alone, in other stacks: −0.05 V for a whole film of its oxide, with fixed charge taken out (Adachi et al., ECS Transactions 11(4), 157, 2007).", "limits": "There is no silicon channel, gate metal or fixed charge, and the layer was put at the interface by hand. The potentials have no explicit long-range electrostatics. PET-MAD's energies favour large dipoles more than r²SCAN's do, so it probably exaggerates differences between layers. The slab's free faces can set its gap. The melt's height is fixed by an assumed volume for each oxide, which the added thickness mostly repeats.", "note": "This is one small glass. Its step scatters from glass to glass by 0.6 to 1.2 V, depending on the layer, so only the mean of many is a prediction. A state's shares are as our DFT code divides it among the atoms, and another division would give other shares.", "caution": "Some of these results are doubtful; see the notes after them.", "zero_of_the_shifts": "The blank only adds HfO₂ to HfO₂, which should shift nothing, yet its vacuum step lies 0.26 ± 0.05 V from that of the stack with no layer, for an unknown cause. So the zero of these shifts is unsure by about that much, and those from the blank were mostly more negative than the measured ones.", "threshold_shift_of_all_cells_V": {"mean": -0.433, "standard_error": 0.063, "cells": 128, "mean_from_the_stack_with_no_layer": -0.168}, "r2SCAN": {"vacuum_step_hafnia_less_silica_eV": -0.842, "slab_gap_eV": 3.783, "highest_filled_state_shares": {"Si": 0.0, "O": 0.95, "Hf": 0.04, "Sc": 0.0, "Nd": 0.01}, "lowest_empty_state_shares": {"Si": 0.0, "O": 0.42, "Hf": 0.52, "Sc": 0.04, "Nd": 0.01}, "threshold_shift_V": -0.577, "largest_force_left_eV_per_angstrom": 0.121, "dopants": {"Nd": {"effective_coordination_number": 5.99, "oxygen_bond_angstrom": 2.421, "share_of_its_oxygens_on_Si": 0.55, "share_of_its_oxygens_on_Hf": 0.45}, "Sc": {"effective_coordination_number": 5.19, "oxygen_bond_angstrom": 2.097, "share_of_its_oxygens_on_Si": 0.47, "share_of_its_oxygens_on_Hf": 0.47}}, "Si_O_Si_bridges": 41, "oxygens_on_one_Si": 14, "O_O_bonds": 0}, "structure_from_the_learned_potentials": {"cell_angstrom": [10.5, 10.5, 29.0], "elements": "Si O O Si Si Si Si O O Si Si O Si O O O O O O Si O O Si O O O O Si O Si O Si O O O O O O Si O O O Si O Si O Si Si O Si O Si Si O O Si O O O O O O O Si O Si O O O O O O O O O Hf Hf Hf O O O Hf O Hf O Hf O Hf Hf Hf O O O Hf O O Hf Hf O O Hf Hf O O O Hf O O Hf O O Hf O O O O O Hf Hf O O Hf O O Hf O O Hf Hf O O O O O O O O O O O Hf O O O O O Sc O Nd Nd O Nd O O Nd O O O O O Sc Sc Sc O", "tags": "00011000001101010111011001100101111101110100111110001101111001001010101012121222221222212211211211212121112211121121212211221222211121121121112211111111111111111111", "positions_angstrom": [[0.76, 0.581, 6.031], [4.452, 4.374, 8.197], [8.65, 3.185, 6.92], [1.073, 1.54, 14.682], [9.578, 3.819, 10.635], [4.683, 7.5, 6.73], [5.706, 1.906, 6.124], [0.191, 9.733, 6.738], [2.17, 0.05, 5.379], [8.631, 1.666, 6.331], [6.425, 6.521, 10.786], [4.917, 7.095, 10.456], [9.533, 9.768, 7.88], [8.968, 4.945, 14.883], [4.379, 6.017, 6.118], [0.697, 3.753, 11.156], [1.183, 1.844, 6.956], [0.9, 1.233, 10.839], [9.002, 4.619, 11.904], [8.254, 1.225, 11.605], [5.341, 3.475, 5.859], [5.193, 10.058, 9.767], [5.906, 8.892, 13.973], [3.704, 10.429, 7.634], [3.813, 7.754, 8.086], [5.173, 1.462, 11.719], [2.486, 8.107, 10.378], [9.352, 4.511, 7.524], [2.787, 3.875, 6.22], [1.245, 2.406, 11.877], [4.206, 8.718, 5.74], [5.068, 6.201, 15.477], [10.225, 9.861, 9.391], [7.7, 1.916, 12.887], [6.185, 5.025, 15.443], [7.23, 0.225, 10.867], [7.197, 1.58, 5.581], [7.298, 7.523, 11.728], [3.272, 4.314, 9.294], [5.408, 7.368, 14.359], [8.646, 0.603, 7.574], [3.989, 3.842, 10.666], [1.56, 3.396, 7.168], [2.054, 3.38, 8.713], [3.571, 7.201, 9.594], [0.643, 2.536, 13.4], [1.427, 7.815, 11.562], [3.974, 2.274, 11.028], [1.987, 7.326, 13.006], [7.62, 7.162, 7.879], [9.89, 1.242, 5.338], [4.726, 0.668, 8.664], [5.705, 10.463, 11.278], [2.805, 2.236, 12.132], [8.622, 8.436, 7.876], [0.139, 10.341, 10.871], [7.179, 6.639, 9.332], [3.753, 1.583, 9.594], [6.318, 5.118, 11.536], [9.582, 4.357, 9.12], [0.354, 4.46, 6.889], [0.975, 9.371, 11.88], [4.675, 0.869, 5.404], [4.265, 4.461, 6.573], [9.352, 10.485, 11.874], [3.661, 10.243, 6.008], [2.733, 5.804, 9.532], [8.454, 5.859, 7.295], [0.014, 7.061, 11.357], [5.608, 1.663, 7.741], [8.948, 2.301, 10.59], [6.298, 7.531, 6.992], [2.367, 7.168, 17.638], [6.564, 1.817, 23.66], [7.756, 8.714, 19.514], [5.126, 1.816, 22.134], [6.107, 1.833, 18.158], [10.381, 5.311, 22.13], [6.238, 0.065, 21.847], [9.009, 5.31, 23.598], [3.712, 7.071, 21.655], [10.376, 1.816, 22.131], [2.439, 3.354, 17.702], [5.124, 8.817, 22.14], [3.71, 0.069, 21.652], [7.711, 0.064, 23.232], [8.97, 3.556, 21.647], [1.538, 6.933, 19.603], [7.714, 7.064, 23.232], [7.715, 3.561, 23.23], [7.473, 0.186, 17.745], [5.349, 9.833, 15.178], [3.753, 8.821, 23.612], [9.302, 3.5, 16.219], [10.406, 8.659, 16.036], [8.964, 7.066, 21.647], [3.507, 10.461, 19.578], [8.843, 10.487, 19.468], [1.312, 8.816, 23.659], [10.173, 3.508, 18.11], [2.461, 7.066, 23.236], [8.735, 3.484, 19.536], [6.247, 3.564, 21.839], [10.164, 1.77, 19.976], [2.499, 9.162, 15.716], [3.502, 3.427, 19.474], [0.998, 3.564, 21.839], [6.57, 5.312, 23.66], [0.946, 1.856, 18.275], [8.305, 2.137, 15.351], [10.163, 8.728, 20.11], [2.463, 3.564, 23.233], [8.045, 6.768, 17.4], [10.267, 0.094, 17.958], [0.99, 7.066, 21.846], [2.159, 8.935, 19.401], [0.988, 0.067, 21.846], [8.907, 7.034, 19.441], [2.459, 0.067, 23.236], [9.005, 8.816, 23.602], [0.706, 5.358, 16.001], [3.924, 0.498, 16.054], [3.754, 1.816, 23.608], [3.719, 3.562, 21.651], [2.425, 5.298, 16.949], [6.239, 7.067, 21.848], [1.318, 5.313, 23.659], [10.375, 8.816, 22.132], [5.13, 5.313, 22.135], [5.222, 3.868, 18.524], [7.689, 3.419, 17.579], [0.024, 7.231, 18.156], [8.961, 0.066, 21.645], [7.706, 5.278, 19.513], [7.647, 1.812, 19.661], [6.565, 8.815, 23.662], [4.776, 0.052, 17.953], [0.437, 2.191, 16.037], [1.312, 1.819, 23.661], [2.709, 5.318, 19.377], [1.359, 9.042, 17.415], [2.315, 1.773, 19.773], [3.758, 5.315, 23.604], [9.004, 1.811, 23.605], [5.374, 9.45, 12.497], [4.88, 8.99, 20.031], [9.659, 6.779, 16.16], [9.89, 7.42, 14.001], [8.636, 0.006, 15.644], [0.32, 5.418, 13.262], [5.201, 6.646, 17.06], [7.11, 4.079, 13.388], [2.342, 0.401, 17.584], [2.653, 1.424, 14.817], [6.018, 8.615, 18.077], [0.319, 0.149, 14.366], [4.871, 1.737, 19.902], [10.409, 5.589, 20.074], [3.565, 5.58, 15.355], [7.54, 9.042, 13.993], [1.138, 8.776, 14.338], [8.844, 8.257, 12.488], [6.598, 5.148, 17.638], [5.194, 1.964, 16.38]]}, "structure_after_r2SCAN": {"cell_angstrom": [10.5, 10.5, 29.0], "elements": "Si O O Si Si Si Si O O Si Si O Si O O O O O O Si O O Si O O O O Si O Si O Si O O O O O O Si O O O Si O Si O Si Si O Si O Si Si O O Si O O O O O O O Si O Si O O O O O O O O O Hf Hf Hf O O O Hf O Hf O Hf O Hf Hf Hf O O O Hf O O Hf Hf O O Hf Hf O O O Hf O O Hf O O Hf O O O O O Hf Hf O O Hf O O Hf O O Hf Hf O O O O O O O O O O O Hf O O O O O Sc O Nd Nd O Nd O O Nd O O O O O Sc Sc Sc O", "tags": "00011000001101010111011001100101111101110100111110001101111001001010101012121222221222212211211211212121112211121121212211221222211121121121112211111111111111111111", "positions_angstrom": [[0.76, 0.581, 6.031], [4.452, 4.374, 8.197], [8.65, 3.185, 6.92], [1.356, 2.11, 14.538], [9.604, 4.092, 10.7], [4.683, 7.5, 6.73], [5.706, 1.906, 6.124], [0.191, 9.733, 6.738], [2.17, 0.05, 5.379], [8.631, 1.666, 6.331], [6.442, 6.559, 10.813], [4.903, 7.047, 10.465], [9.533, 9.768, 7.88], [9.077, 5.579, 14.724], [4.379, 6.017, 6.118], [0.763, 4.084, 11.052], [1.183, 1.844, 6.956], [0.671, 1.609, 10.749], [9.124, 5.034, 11.908], [8.281, 1.342, 11.726], [5.341, 3.475, 5.859], [5.278, 10.116, 9.76], [6.076, 9.206, 13.898], [3.704, 10.429, 7.634], [3.813, 7.754, 8.086], [5.256, 1.654, 11.623], [2.556, 8.255, 10.248], [9.352, 4.511, 7.524], [2.787, 3.875, 6.22], [1.269, 2.72, 11.768], [4.206, 8.718, 5.74], [5.247, 6.596, 15.305], [10.25, 9.989, 9.363], [7.662, 1.703, 13.125], [6.367, 5.429, 15.254], [7.324, 0.464, 10.769], [7.197, 1.58, 5.581], [7.26, 7.685, 11.654], [3.24, 4.367, 9.268], [5.518, 7.712, 14.159], [8.646, 0.603, 7.574], [3.917, 3.91, 10.66], [1.56, 3.396, 7.168], [2.054, 3.38, 8.713], [3.586, 7.22, 9.585], [0.885, 3.163, 13.316], [1.51, 8.162, 11.449], [3.973, 2.334, 10.964], [2.061, 7.659, 12.878], [7.62, 7.162, 7.879], [9.89, 1.242, 5.338], [4.726, 0.668, 8.664], [5.811, 10.659, 11.211], [2.748, 2.157, 11.975], [8.622, 8.436, 7.876], [0.187, 10.598, 10.79], [7.173, 6.642, 9.331], [3.748, 1.599, 9.556], [6.416, 5.178, 11.604], [9.582, 4.357, 9.12], [0.354, 4.46, 6.889], [1.252, 9.78, 11.706], [4.675, 0.869, 5.404], [4.265, 4.461, 6.573], [9.421, 10.597, 11.846], [3.661, 10.243, 6.008], [2.696, 5.855, 9.491], [8.454, 5.859, 7.295], [0.043, 7.516, 11.244], [5.608, 1.663, 7.741], [8.85, 2.646, 10.948], [6.298, 7.531, 6.992], [2.527, 7.716, 17.291], [6.831, 2.438, 23.348], [7.989, 9.336, 19.199], [5.393, 2.437, 21.822], [6.409, 2.399, 17.828], [10.648, 5.932, 21.818], [6.505, 0.686, 21.535], [9.276, 5.931, 23.286], [3.979, 7.692, 21.342], [10.643, 2.436, 21.819], [2.774, 3.862, 17.424], [5.39, 9.438, 21.828], [3.977, 0.69, 21.34], [7.978, 0.685, 22.92], [9.237, 4.176, 21.334], [1.806, 7.524, 19.282], [7.981, 7.684, 22.92], [7.982, 4.181, 22.918], [7.802, 0.751, 17.318], [5.588, 10.134, 15.148], [4.02, 9.442, 23.3], [9.71, 4.183, 16.021], [10.529, 9.329, 15.752], [9.231, 7.686, 21.335], [3.792, 11.021, 19.276], [9.122, 11.06, 19.145], [1.579, 9.437, 23.347], [10.545, 4.152, 17.921], [2.728, 7.686, 22.924], [9.022, 4.054, 19.243], [6.514, 4.185, 21.527], [10.417, 2.372, 19.692], [2.647, 9.752, 15.403], [3.809, 3.981, 19.177], [1.265, 4.184, 21.527], [6.837, 5.933, 23.348], [1.246, 2.423, 18.038], [8.805, 2.886, 14.954], [10.405, 9.354, 19.792], [2.73, 4.184, 22.921], [8.212, 7.437, 17.153], [10.604, 0.68, 17.726], [1.257, 7.686, 21.534], [2.425, 9.5, 19.094], [1.255, 0.687, 21.534], [9.144, 7.659, 19.15], [2.726, 0.688, 22.924], [9.272, 9.436, 23.29], [0.836, 5.798, 15.73], [4.218, 1.027, 15.803], [4.021, 2.437, 23.296], [3.986, 4.183, 21.338], [2.564, 5.8, 16.734], [6.506, 7.687, 21.536], [1.584, 5.934, 23.347], [10.642, 9.437, 21.82], [5.397, 5.934, 21.823], [5.539, 4.389, 18.196], [8.046, 4.016, 17.279], [0.226, 7.85, 17.837], [9.228, 0.687, 21.333], [8.001, 5.858, 19.223], [7.916, 2.371, 19.311], [6.832, 9.436, 23.35], [5.093, 0.683, 17.676], [0.773, 2.76, 15.902], [1.579, 2.44, 23.348], [2.963, 5.882, 19.025], [1.545, 9.644, 17.118], [2.608, 2.355, 19.528], [4.025, 5.935, 23.292], [9.271, 2.431, 23.293], [5.475, 9.724, 12.462], [5.162, 9.574, 19.694], [9.798, 7.42, 15.889], [10.07, 7.885, 13.84], [8.739, 0.666, 15.146], [0.455, 5.845, 13.156], [5.456, 7.175, 16.832], [7.379, 4.253, 13.486], [2.661, 0.954, 17.326], [2.94, 2.002, 14.627], [6.315, 9.222, 17.71], [0.545, 0.781, 14.107], [5.157, 2.327, 19.604], [10.687, 6.239, 19.77], [3.752, 5.97, 15.203], [7.705, 9.328, 13.888], [1.261, 9.34, 14.077], [8.853, 8.432, 12.339], [6.89, 5.723, 17.393], [5.608, 2.429, 15.957]]}, "notes_on_the_results": {"known_limit": "Where our DFT code holds a lanthanide's 4f shell in the core, it uses pslibrary's PAW files with an added f projector. That projector was set by agreement with VASP, so a repeat in VASP isn't wholly independent. "}, "run_times": ["melt and quench of 2 cells with the learned potential PET-MAD, 64 runs (164 atoms): 2,202 to 6,378 s each on 4 vCPUs (AMD EPYC, Intel Xeon).", "r²SCAN relaxation in our DFT code, 128 runs (164 atoms): 132 to 704 s each on 16 vCPUs (AMD EPYC, Intel Xeon).", "HSE06 single point in our DFT code, 4 runs (164 atoms): 435 to 778 s each on 16 vCPUs (AMD EPYC)."]}